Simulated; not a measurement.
{"formula": "La2Au3Ga4Sn", "space_group": "P-4m2", "property": "Mössbauer parameters", "of": {"nucleus": "197Au"}, "method": {"name": "r²SCAN", "program": "dft", "known_error": "Those of linear gold(I) were 11 to 38% too small, and those of square-planar gold(III) up to 1.9 mm/s off, most of all where the measured one is near zero."}, "notes": ["Spin–orbit coupling is left out, which can move the gradients at and beside Au and Sn. In our tests it moved some heavy elements' by next to nothing, and Bi's in Bi₂Se₃ by over half.", "The line was fitted to shifts from −1.47 to +2.45 mm/s, so one outside that range may be further off."], "caution": "Some of these results are doubtful; see the notes after them.", "values": {"sites": {"Au1": {"isomer_shift_mm_per_s": null, "quadrupole_splitting_mm_per_s": -1.97, "Vzz_1e21_V_per_m2": -18.6, "asymmetry": 0, "Vzz_axis": "along c"}, "Au2": {"isomer_shift_mm_per_s": null, "quadrupole_splitting_mm_per_s": 0.08, "Vzz_1e21_V_per_m2": 0.75, "asymmetry": 0.38, "Vzz_axis": "along c (towards a neighbouring Ga)"}}}, "structure": {"cell": {"a": 4.432, "c": 10.909}, "sites": [["La", "2g", 0, 0.5, 0.2603], ["Au", "1a", 0, 0, 0], ["Au", "2g", 0, 0.5, 0.6242], ["Ga", "1c", 0.5, 0.5, 0.5], ["Ga", "1d", 0, 0, 0.5], ["Ga", "2g", 0, 0.5, 0.8526], ["Sn", "1b", 0.5, 0.5, 0]], "relaxed_in": "r²SCAN", "starting_structure": "a calculated one from the Alexandria database"}, "ground_state": {"method": "r²SCAN", "program": "dft", "energy_above_hull_meV_per_atom": 15, "magnetic_order": "none"}, "notes_on_the_results": {"notes": ["The parameters are for atoms at rest. Velocities are for the γ ray of 77.3 keV. The splitting has the sign of eQVzz, for the ground level's tabulated quadrupole moment Q of +547 mb (Stone, IAEA, INDC(NDS)-0833, 2021). A site's number counts its element's sites in the structure's order.", "At Au1 the isomer shift comes out as +2.72 mm/s.", "At Au2 the isomer shift comes out as +4.34 mm/s.", "At Au2, a coarser mesh of k-points changes the quadrupole splitting by 0.01 mm/s.", "By Löwdin's projections in the DFT code, Au1's d orbitals hold 9.60 electrons, and dxy + dx²−y² − (dxz + dyz)/2 − dz² is +0.02, with z along the axis of Vzz; Au2's d orbitals hold 9.51 electrons, and dxy + dx²−y² − (dxz + dyz)/2 − dz² is −0.01, with z along the axis of Vzz. These counts move charge from anions to cations, so they compare only between sites with like neighbours, and to about 0.03 electron. A positive imbalance makes Vzz more positive, but uneven p orbitals, which aren't counted, often outweigh it.", "The isomer shift is against a source in Pt, from the density at the nucleus by a straight line that is fitted to the measured shifts of 12 sites. It misses those by nearly a fifth of their range, so the shift isn't given as a value."]}, "run_times": {"this_property": ["r²SCAN single point with electric field gradients (10 atoms, 1,960 k-points): 1.8 min on 4 vCPUs (Intel Xeon).", "r²SCAN single point with electric field gradients on a coarser k-mesh as a check (10 atoms, 800 k-points): 72 s on 4 vCPUs (Intel Xeon).", "r²SCAN single point (10 atoms, 384 k-points): 51 s on 4 vCPUs (AMD EPYC).", "Together these used 15 vCPU-minutes."]}}